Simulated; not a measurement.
{"formula": "CdSnAs2", "space_group": "I-42d", "property": "point defect", "of": {"defect": "O on As's site"}, "method": {"name": "r²SCAN+rVV10 supercell at one k-point, searched from several starting structures in PBEsol, corrected for its size, and set against HSE06's band edges, with the energies of the states that are stable or nearly so from a larger supercell of 96 atoms", "program": "VASP 6.6.1, with our DFT code for the band edges and the permittivity, and pydefect 0.10.1 for the correction", "known_error": "Twenty donors' levels were 0.15 eV from measured ones on average, but the seven deeper than 0.1 eV were 0.4 off and the worst 1.4; formation energies were 0.5 eV off for Schottky and Frenkel pairs, nearly all in halides, and a like calculation of neutral oxygen vacancies was 0.8 eV off; those tests had no larger supercell and no host whose gap r²SCAN closes."}, "notes": ["Charges from +1 to −1 were calculated, in a supercell of 48 atoms whose images lie 11.4 Å apart. There, at one mean-value k-point, away from Γ, VASP relaxed twelve defect structures with PBEsol, and then, with r²SCAN+rVV10, the best at each charge that the defect held. A relaxation stops, often at its first step in the second functional, once it is predicted to gain under 4 meV more in the first or 8 meV in the second, and that gain is counted. One that runs out of steps may have up to 50 meV left. The size correction (after Kumagai and Oba) uses a static permittivity of 15.5 to 17.0 by axis, from our DFT code's perturbation theory with r²SCAN. That functional gives this crystal next to no gap, so the permittivity is a rough one, from a coarse k-mesh that avoids the points of high symmetry.", "O₂ is taken as no richer than at 1000 K and 1 bar, and all else is at 0 K.", "The values leave out spin–orbit coupling."], "caution": "Some of these results are doubtful; see the notes after them.", "structure": {"cell": {"a": 6.116, "c": 11.964}, "sites": [["Cd", "4a", 0, 0, 0], ["Sn", "4b", 0, 0, 0.5], ["As", "8d", 0.2541, 0.25, 0.125]], "relaxed_in": "r²SCAN+rVV10", "starting_structure": "a calculated one from the Materials Project"}, "values": {"host_band_gap_eV": 0.27, "stable_charges": [1, 0], "transition_levels": [{"charges": "+1/0", "above_valence_band_eV": 0.27, "below_conduction_band_eV": 0.0, "kind": "shallow donor"}], "formation_energy_with_fermi_level_at_valence_band_top_eV": {"+1": 1.24, "0": 1.51, "-1": 2.12}, "formation_energy_with_fermi_level_in_mid_gap_eV": 1.37, "growth_for_these_energies": {"favours_the_defect": "most", "chemical_potentials_from_elements_at_0_K_eV": {"O": -2.93, "As": -0.35}, "in_equilibrium_with": ["elemental Sn", "solid Cd₃As₂ from the Materials Project", "solid SnO₂ from the Materials Project"]}}, "ground_state": {"method": "r²SCAN+rVV10", "program": "our DFT code", "energy_above_hull_meV_per_atom": 0, "magnetic_order": "none"}, "notes_on_the_results": {"notes": ["Aligned by the mean electrostatic potential, HSE06's valence-band top lies 0.14 eV below r²SCAN+rVV10's, and its conduction-band bottom 0.12 eV above r²SCAN+rVV10's, whose gap is 0.02 eV with the supercell's settings. Since its bands meet or nearly do, r²SCAN+rVV10's edges needn't be the same states as HSE06's, so whatever rests on them is rough. Unless it is said below, a deep level stays put while those edges move, so its depth changes by that edge's shift.", "With r²SCAN+rVV10, VASP also relaxed the states that are stable or nearly so in a larger supercell, of 96 atoms whose images lie 14.3 Å apart, and corrected them likewise. That changed their energies by −0.03 eV at +1. The results include those changes, while the structures and any other state's energy are the first cell's. Counting from the valence-band top, the first cell alone gave (+1/0) shallow, under 0.01 eV from the conduction-band bottom by a hydrogen-like model.", "The level (+1/0) is shallow: no deeper state of its electron was found by a search that began in PBEsol, and a hydrogen-like model with a calculated band mass of 0.051 free-electron masses binds it by under 0.01 eV. No negative state was found to be stable in the gap (though the crossing (+1/−1) lies only 0.17 eV inside the conduction band).", "At a charge of +1, it has 2 Sn at 2.11 Å and 1 Cd at 2.42 Å, where As had 2 Sn at 2.61 Å and 2 Cd at 2.64 Å (of which 1 Cd is now 3.47 Å away), and lies 0.6 Å off the site.", "At a charge of −1 it or the atoms near it can rearrange, but the best such structure that was found misses being stable by 0.34 eV where it comes nearest: it has 2 Sn at 2.03 to 2.81 Å and 2 Cd at 2.28 Å, where As had 2 Sn at 2.61 Å and 2 Cd at 2.64 Å, and lies 0.7 Å off the site.", "With so narrow a gap in r²SCAN the bands are far from parabolic, so the band mass is rough, and so is a shallow level's depth. Only the nearest neighbours are listed, so longer bonds may be left out.", "The remaining notes are on the crystal's structure and ground state.", "The ground state's bands, in r²SCAN+rVV10, touch or overlap only slightly, and that functional can close a real gap."]}, "run_times": {"this_property": ["Our DFT code, r²SCAN single point, 2 runs (8 atoms): 5 s (75 k-points) and 12 s (432 k-points) on 4 vCPUs (AMD EPYC).", "Our DFT code, r²SCAN single point with band energies, 2 runs (8 atoms, 200 k-points): 11 s (bands at 112 k-points) and 23 s (bands at 301 k-points) on 16 vCPUs (Intel Xeon).", "Our DFT code, r²SCAN single point with band energies, 3 runs (8 atoms): from 7 s (75 k-points, bands at 4 k-points) to 15 s (200 k-points, bands at 15 k-points) on 4 vCPUs (AMD EPYC), summing to 31 s.", "Our DFT code, HSE06 single point (8 atoms, 75 k-points): 20 s on 16 vCPUs (AMD EPYC).", "Our DFT code, HSE06 single point with band energies, 3 runs (8 atoms, 75 k-points, bands at 3 k-points): 41 to 86 s each on 16 vCPUs, summing to 3.5 min.", "Our DFT code, r²SCAN DFPT permittivity and Born charges with their ground state (8 atoms, 32 k-points): 4.8 min on 4 vCPUs (AMD EPYC).", "Our DFT code, r²SCAN DFPT Γ-point phonons with their ground state (8 atoms, 32 k-points): 13 min on 4 vCPUs (AMD EPYC).", "pydefect, finite-size charge corrections, 11 runs: 2 to 3 s each on 4 vCPUs (AMD EPYC), summing to 23 s.", "Its runs, timed or not, include those on the perfect crystal, and any on an element, but not those behind its hull of competing phases."]}}